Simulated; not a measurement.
{"formula": "MnMoO3(SeO3)·H2O", "space_group": "P-1", "property": "lattice thermal conductivity", "of": {"temperature_K": 300}, "method": {"name": "the phonons' Boltzmann equation with three-phonon, four-phonon and isotope scattering but none by spins, and wave-like tunnelling between branches, on forces from r²SCAN+U", "program": "The DFT code, phono3py 4.13 and FourPhonon 1.3, with our own scripts for the force constants", "known_error": "In our tests near 300 K, some in PBEsol, crystals that were too anharmonic for this method or had imaginary modes came out at 0.3 to 4 times the measured value."}, "notes": ["The crystal is taken as perfectly ordered, and any mixing of its elements on one kind of site, as in a solid solution, would usually lower the conductivity, and greatly if their masses differ widely.", "The forces are those of the ferrimagnetic state that was calculated, at 0 K. Heat that the spins carry is left out, and so is their scattering of phonons. That scattering would lower the lattice's part, above all where the spins are disordered. In our test at 300 K, MnF₂, MnO and MnTe, and NiO and Fe₂O₃ with a U, came out at 0.7 to 1.4 times their measured conductivities, but Cr₂O₃ at 3.4 times.", "An element's sites are numbered in the order in which the structure lists them.", "Wavevectors q are in the reciprocal axes of the conventional cell.", "The remaining notes are on the crystal's structure and ground state.", "In our tests on oxides of divalent Mn or Ni, the gap in r²SCAN with a U was mostly too narrow, by up to 1.8 eV.", "r²SCAN+U can choose the wrong magnetic order, or give one to a crystal that really has none."], "caution": "Some of these results are doubtful; see the notes after them.", "values": {"conductivity_W_per_m_K": null}, "structure": {"cell": {"a": 5.012, "b": 6.766, "c": 9.058, "alpha": 91.84, "beta": 96.97, "gamma": 110.09}, "sites": [["Mn", "1a", 0, 0, 0], ["Mn", "1h", 0.5, 0.5, 0.5], ["Mo", "2i", 0.2049, 0.9072, 0.6034], ["H", "2i", 0.398, 0.3775, 0.1343], ["H", "2i", 0.4563, 0.7262, 0.9838], ["Se", "2i", 0.1474, 0.6909, 0.2444], ["O", "2i", 0.1462, 0.9682, 0.7804], ["O", "2i", 0.1574, 0.1873, 0.5086], ["O", "2i", 0.223, 0.7866, 0.0816], ["O", "2i", 0.2637, 0.668, 0.6084], ["O", "2i", 0.3386, 0.5322, 0.276], ["O", "2i", 0.3662, 0.2705, 0.0527], ["O", "2i", 0.3723, 0.9116, 0.3756]], "relaxed_in": "r²SCAN+U (U = 1.7 eV on Mn and 2.7 eV on Mo)", "starting_structure": "a calculated one from the Materials Project"}, "ground_state": {"method": "r²SCAN+U", "program": "dft", "energy_above_hull_meV_per_atom": 0, "magnetic_order": "ferrimagnetic"}, "notes_on_the_results": {"notes": ["The conductivity isn't settled, since at 300 K the calculated widths of its phonons are on average 44.4% of their frequencies, counting none as over 100%, and we trust this perturbation theory only up to 8%. Without four-phonon scattering, whose calculated rates are unsure once they are so high, the mean width would be 15.9%. The fitted force constants give no imaginary phonon.", "The solution itself came to 1.01 W/(m K), as a mean over directions. That and the figures below may be far off, and count as no values. In our tests, crystals that were too anharmonic mostly came out at 0.4 to 0.9 times their measured conductivities, but CuI at 4 times. The force constants were fitted to the forces in 142 randomly displaced supercells, with Born charges found by perturbation theory with PBEsol+U, on the crystal as relaxed in that, with a U of 3.9 eV on Mn and 4.38 eV on Mo.", "By direction, the solution came to 1.13 W/(m K) along a, 0.98 along b and 1.08 along c, and its principal values are 0.73, 0.93 and 1.38. The lowest lies 27° from the normal to a and c.", "The heat capacity is 2.37 MJ/(m³ K). In displacements as large as classical thermal motion's, the cubic forces are 17% of the harmonic ones. The strongest bonds set that figure, which says little of a loosely held atom. Over all the modes, most of which carry little heat, the phonons' widths are on average 44.4% of their frequencies, and would be 15.9% without four-phonon scattering. Four-phonon collisions make 47% of the scattering of those that carry the heat.", "Half of the heat is carried by phonons below 134 cm⁻¹, and nine tenths below 363, in a spectrum that reaches 3517 and whose widest gap runs from 1555 to 3384. Half is carried by free paths of over 0.41 nm, in modes that hold 3.5% of the heat capacity. Half is carried by phonons that are faster than 1.5 km/s, and half by those that live longer than 0.35 ps. These medians follow whichever modes still carry the heat, so more scattering can raise them.", "By frequency, in steps of 100 cm⁻¹ from zero, the shares of the heat are 42, 25, 18, 7, 2 and 2%, with 4% above 600. By branch, counted from the lowest at each wavevector, the first 6 carry 16, 12, 10, 1, 1 and 1%, and the other 66 together 58%.", "These are the 8 modes with the largest shares of the heat on this mesh of 315 wavevectors, each with its number of equivalent wavevectors, its frequency, speed and lifetime, and their joint share: branch 1 at q = (−1/9, 1/7, 1/5), ×2, 26 cm⁻¹, 2.5 km/s, 11 ps, 8.8%; branch 2 at q = (1/9, 0, 0), ×2, 23 cm⁻¹, 2.9 km/s, 4.3 ps, 5.5%; branch 3 at q = (0, 1/7, 0), ×2, 34 cm⁻¹, 4.5 km/s, 0.96 ps, 2.9%; branch 1 at q = (1/9, 0, 0), ×2, 17 cm⁻¹, 2.7 km/s, 2.4 ps, 2.7%; branch 3 at q = (0, 0, 1/5), ×2, 36 cm⁻¹, 4.8 km/s, 0.52 ps, 1.8%; branch 1 at q = (1/9, −1/7, 0), ×2, 23 cm⁻¹, 2.5 km/s, 1.5 ps, 1.4%; branch 2 at q = (1/9, 0, −1/5), ×2, 29 cm⁻¹, 2.9 km/s, 1.2 ps, 1.4%; branch 2 at q = (0, 0, 1/5), ×2, 24 cm⁻¹, 3.1 km/s, 0.82 ps, 1.2%. The modes nearest Γ also stand for the longer waves that the mesh misses, so their shares, and those of the lowest frequencies, depend on the mesh. The four-phonon rates are sampled at random, so the lifetime and share of a mode that is scattered mostly that way can be far off.", "It would be 25% higher without four-phonon scattering, the same with one isotope of each element, and the same by relaxation times, which treat every collision as resisting the flow. Tunnelling between modes gives 89% of it, or 0.90 W/(m K), which is left out of the shares of the heat above. In grains of 100 nm, whose walls scatter every phonon, it is 1.01 W/(m K), or 100% as much. That includes 0.90 W/(m K) of tunnelling, which was calculated again with the walls' scattering added to the modes' widths. Of the heat in those grains, tunnelling aside, half is carried below 141 cm⁻¹ and nine tenths below 368, and the lowest three branches carry 36%. With tunnelling, the conductivity within such a grain is 1.12 W/(m K) along a, 0.97 along b and 1.08 along c. Tunnelling isn't calculated again for the mean values without four-phonon scattering and with one isotope of each element, but is held at 0.90 W/(m K).", "By the fitted force constants, the lowest optical mode at Γ is 61 cm⁻¹, with 85% of its kinetic energy on O (78% on O6); and the lowest mode of the waves that double the cell, at q = (0, 1/2, 0), is 9 cm⁻¹, with 82% of its kinetic energy on O (65% on O6 and 14% on O3) and 14% on Se. Under 40 cm⁻¹ the fit can be off by tens of cm⁻¹, and can hide a weak instability. A mode can be low because its atoms are heavy, so these shares needn't show which atom is held most loosely.", "At 300 K its phonons are strongly damped. Heat then also shifts their frequencies, which is left out, and can change the value by a third or more. The widths and the four-phonon share may be too high, and the conductivity too low, since the crystal has stiff bonds, with phonons up to 3517 cm⁻¹, and where such bonds swing, as in a molecular ion, this method can overstate four-phonon scattering. Hydrogen's zero-point motion is large, and its effect on the force constants is left out. In our test, r²SCAN gave LiH 1.5 times its measured conductivity, and NaH 3 times a pressed pellet's.", "In its harmonic spectrum, by frozen waves, a mode at Γ or on the zone's boundary is too soft, beside the calculation's noise, to be sure of its frequency or that it's real.", "The remaining notes are on the crystal's structure and ground state.", "Its opposed Mn moments are equal, as in an antiferromagnet, and it counts as ferrimagnetic only because no symmetry relates their sites."]}, "run_times": {"this_property": ["Drawing of randomly displaced supercells: 5 s on 4 vCPUs (AMD EPYC).", "r²SCAN+U single point, 146 runs (spin-polarised): from 10 s (72 atoms, 8 k-points) to 2.6 min (120 atoms, 2×2×2 k-mesh) on 16 vCPUs, summing to 2.1 h.", "PBEsol+U single point, 2 runs (24 atoms, spin-polarised): 11 s (140 k-points) and 15 s (40 k-points) on 16 vCPUs.", "PBEsol+U relaxation (24 atoms, 40 k-points, spin-polarised, 8 steps): 11 s on 16 vCPUs (AMD EPYC).", "PBEsol+U single point with band energies, 2 runs (24 atoms, 140 k-points, spin-polarised): 40 s (bands at 44 k-points) and 88 s (bands at 131 k-points) on 16 vCPUs (Intel Xeon).", "PBEsol+U DFPT permittivity and Born charges with their ground state (24 atoms, 60 k-points, further k-points of its own for the field's response, spin-polarised): 2.2 min on 16 vCPUs (Intel Xeon).", "phono3py and FourPhonon, phonon Boltzmann transport with three-phonon scattering and randomly sampled four-phonon processes, after a fit of force constants to given forces (24 atoms, 315 three-phonon q-points): 16 min on 16 vCPUs (AMD EPYC).", "Together these used 39 vCPU-hours."]}}